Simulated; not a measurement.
{"formula": "Zr3NbSb", "space_group": "C2/m", "property": "Mössbauer parameters", "of": {"nucleus": "121Sb"}, "method": {"name": "r²SCAN", "program": "dft", "known_error": "In our tests its isomer shifts missed 16 measured ones by 0.5 mm/s on average, and its quadrupole couplings missed 83 measured ones of various elements, three of them Sb's, by 10% in the median."}, "notes": ["The parameters are for atoms at rest. Velocities are for the γ ray of 37.13 keV. The coupling is eQVzz, for the ground level's tabulated quadrupole moment Q of −543 mb (Stone, IAEA, INDC(NDS)-0833, 2021).", "The isomer shift is against InSb, from the density at the nucleus by a straight line that is fitted to the measured shifts of 16 sites. In our tests that line put InSb itself at +0.47 mm/s, and not at zero. How well it ranks similar crystals hasn't been tested.", "Spin–orbit coupling is left out, which can move the gradients at and beside Sb. In our tests it moved some heavy elements' by next to nothing, and Bi's in Bi₂Se₃ by over half."], "structure": {"cell": {"a": 16.406, "b": 3.66, "c": 7.409, "beta": 103.11}, "sites": [["Zr", "4i", 0.0975, 0, 0.0404], ["Zr", "4i", 0.0979, 0, 0.5564], ["Zr", "4i", 0.295, 0, 0.6628], ["Nb", "4i", 0.2998, 0, 0.135], ["Sb", "4i", 0.4963, 0, 0.7479]], "relaxed_in": "r²SCAN", "starting_structure": "a calculated one from the Alexandria database"}, "values": {"sites": {"Sb": {"isomer_shift_mm_per_s": 2.01, "quadrupole_coupling_mm_per_s": -3.7, "Vzz_1e21_V_per_m2": 8.44, "asymmetry": 0.05, "Vzz_axis": "along its bonds to Nb and Zr"}}}, "ground_state": {"method": "r²SCAN", "program": "dft", "energy_above_hull_meV_per_atom": 111, "magnetic_order": "none"}, "notes_on_the_results": {"notes": ["By Löwdin's projections, Sb's valence shell holds 1.49 s and 3.75 p electrons, of which the p orbital along the axis of Vzz holds 1.23 electrons, and the two across it 1.26 each on average. These counts move charge from anions to cations, so they compare only between sites with like neighbours, and to about 0.03 electron. In our tests an imbalance of under 0.2 electron followed the gradient poorly. In a few test crystals an s electron was worth about −19 mm/s of shift, and a p electron +1."]}, "run_times": {"this_property": ["r²SCAN single point with electric field gradients, 2 runs (10 atoms): 18 s (972 k-points) and 38 s (1,800 k-points) on 16 vCPUs (AMD EPYC).", "r²SCAN single point (10 atoms, 450 k-points): 19 s on 16 vCPUs (AMD EPYC).", "Together these used 20 vCPU-minutes."]}}